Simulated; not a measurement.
{"film": "amorphous In–Ga oxide (In:Ga = 1:1)", "defect": "one H in an oxygen vacancy", "method": "Plane-wave PAW DFT in VASP 6.6.1, with the potentials In_d, Ga_d_GW, Zn, O and H, at 450 eV, in a periodic amorphous cell of about 72 metal atoms, made self-consistent at the one k-point (¼, ¼, ¼). Each run begins with a rough one in PBEsol, which in a charged cell gives a BRMIX warning, as it starts from neutral atoms. Every run is a single point at a structure that r²SCAN relaxed in our DFT code, in a cell that a learned potential had quenched. A defect's structure is a minimum from a search about one site. It needn't be the lowest there, nor its charge the stable one. The cell has one defect for about 100 O, and a uniform background cancels any charge. Its O are matched to the perfect film's by the least movement, which also names any vacant site, and a distance from the defect is from the nearest of that site and its H. r²SCAN and LAK are meta-GGAs, and HSE06 is a screened hybrid. A quadrupole coupling, as NMR sees it, is C_Q = eQV_zz/h, where V_zz is the largest principal value in size of the electric field gradient at the nucleus, with the atoms at rest and no spin. η is that tensor's asymmetry, from 0 to 1, and near 1 the sign of C_Q means little. Q is 2.85783 for ²H, −25.58 for ¹⁷O, 772 for ¹¹⁵In, 107 for ⁷¹Ga and 122 for ⁶⁷Zn, in mb (Pyykkö, Mol. Phys. 116, 1328, 2018), the last good to 8%. The cores are frozen, so their polarisation is left out. The atoms described are any H, any hydroxyl's O, the nearest metal to any H on metal and, where electrons are trapped, the nearby metal or pair of metals whose spheres gain most s electrons in r²SCAN. Beside an H, those must also match the metals that hold the electrons in our DFT code. If that leaves no O or no metal, the most changed one is added, which is that within 4 Å whose 1s level the defect moves most, up or down. In, Ga and Zn count as bonded to O within 2.65, 2.35 and 2.5 Å, and to H within 2.45, 2.2 and 2.25, and H to O within 1.3.", "film's_making": "The film is modelled by 8 cubic, periodic and stoichiometric cells of 180 atoms, with no surface and no hydrogen of their own. A learned potential cooled each from a melt, at 10 K/ps from 1,900 to 700 K, at no pressure. r²SCAN relaxed the cells to zero pressure, though a cube keeps a shear stress of about 1 GPa, and aged them: it put a vacancy (neutral, and +2) or a proton at each O, or a hydride beside each metal atom, relaxed, undid that and relaxed again, and kept any form that was over 0.04 eV lower with no O–O or metal–metal bond. A wider search can still find lower ones. A sputtered or ALD film isn't made so, and its structure may differ.", "known_errors": "Against PySCF's r²SCAN with all electrons in 11 small molecules, the gradients at In, Ga and Zn were on average 10 to 12% too small with the usual potentials, and 2 to 4% with semicore ones, which free the next s and p shells. With either they were about 4% too small at O, and 3% too large at H. In four cells of amorphous InGaZnO₄, semicore potentials raised In's by 10%, Ga's by 9% and Zn's by 4%. No value here is corrected for that. In five defects' cells with the usual potentials, a cutoff of 600 eV or four k-points moved an element's in r²SCAN by under 1% on average. No larger cell was tried, and no second code has repeated a film.", "lab_check": "Against seven measured couplings of Zn, Ga and O in crystalline oxides and hydroxides, r²SCAN's median miss was 20%, which misses our bar of 15%, LAK's 20% and HSE06's 18%. r²SCAN's were 20 to 26% too small at three Ga, 43% at the one Zn, and up to 17% too large at three O. With semicore potentials, which we tried afterwards, its median miss was 18%. We found none at In or H, or in a film.", "series": "Quadrupole couplings: single H atoms in oxygen vacancies in amorphous In–Ga oxide (In:Ga = 1:1)", "cell": {"name": "cell 8, site 169", "atoms_with_no_defect": "In36 Ga36 O108", "side_Å": 13.16, "film's_density_g/cm³": 6.02}, "charge": "+1", "hydrogen_is": "H on metal", "metals_about_the_vacant_site_in_the_perfect_film": "In2Ga2", "atoms_within_4_Å_of_the_defect_or_described_below,_by_their_numbers_in_this_cell,_xyz_in_Å": "the vacant site: 0.48 0.19 0.21; H 179: 0.00 0.00 0.00; Ga 54: -0.14 -0.70 1.39; O 111: 2.27 0.78 -0.56; In 17: 0.71 -0.12 -1.92; In 6: 1.03 2.39 0.18; O 78: 1.49 -0.43 2.25; O 155: -2.06 1.00 -0.61; Ga 66: 2.91 0.16 1.21; O 126: 1.05 -2.08 -1.25; O 149: -1.34 0.36 2.28; O 125: 0.17 1.98 -1.91; O 82: -0.90 -2.36 1.44; O 150: 0.28 2.63 2.23; O 174: -0.95 -1.30 -2.78; O 166: 2.75 1.99 1.64; Ga 39: -1.59 2.54 -1.55; In 33: -3.10 0.78 1.12; In 3: -2.73 -0.42 -2.05; O 101: 3.81 -1.20 0.26; O 87: -0.78 3.62 -0.08; O 175: -3.59 -1.15 0.15; Ga 37: -0.73 1.62 3.49; Ga 65: -0.20 -3.10 -2.34", "nuclei": [{"nucleus": "²H of atom 179", "is": "an H on metal", "neighbours_(and_how_many_O_each_metal_has)": "Ga at 1.56 Å (3 O), In at 2.05 Å (5 O); nearest O at 2.37 and 2.46 Å", "C_Q_MHz": {"r²SCAN": 0.097, "LAK": 0.101, "HSE06": 0.098}, "η": {"r²SCAN": 0.12, "LAK": 0.12, "HSE06": 0.13}}, {"nucleus": "¹⁷O of atom 111", "is": "the most changed O within 4 Å", "neighbours_(and_how_many_O_each_metal_has)": "Ga at 1.98 Å (5 O), In at 2.15 Å (6 O), In at 2.17 Å (6 O), In at 2.25 Å (5 O)", "from_the_defect_Å": 2.03, "in_the_perfect_film": "In at 2.01 Å (6 O), Ga at 2.02 Å (5 O), In at 2.26 Å (7 O), In at 2.29 Å (6 O)", "moved_from_there_Å": 0.45, "in_the_perfect_film_in_r²SCAN": {"C_Q_MHz": -2.75, "η": 0.75}, "C_Q_MHz": {"r²SCAN": 2.74, "LAK": 2.59, "HSE06": 2.89}, "η": {"r²SCAN": 0.74, "LAK": 0.72, "HSE06": 0.78}}, {"nucleus": "⁷¹Ga of atom 54", "is": "the nearest metal to an H on metal", "neighbours": "O at 1.83, 1.83 and 1.86 Å; H at 1.56 Å; nearest metal Ga at 3.13 Å", "from_the_defect_Å": 1.56, "in_the_perfect_film": "O at 1.81, 1.81, 1.82 and 1.86 Å; nearest metal Ga at 2.82 Å", "moved_from_there_Å": 0.24, "in_the_perfect_film_in_r²SCAN": {"C_Q_MHz": 16.4, "η": 0.63}, "C_Q_MHz": {"r²SCAN": -12.4, "LAK": -12.4, "HSE06": -12.5}, "η": {"r²SCAN": 0.57, "LAK": 0.57, "HSE06": 0.57}}], "other_atoms_within_4_Å": {"columns": "the atom (and its neighbours), its distance from the defect in Å, C_Q in MHz in the perfect film in r²SCAN, the same here in r²SCAN, LAK and HSE06, and η here in r²SCAN", "rows": ["In 17 (5 O and 1 H, was 6 O) 2.05 240 -245 -242 -259 0.73", "In 6 (6 O, was 7 O) 2.26 -158 -94 -93 -99 0.25", "O 78 (InGa2) 2.36 4.20 5.42 5.11 5.63 0.30", "O 155 (In2Ga) 2.37 4.81 4.81 4.51 5.03 0.14", "Ga 66 (5 O) 2.63 15.5 22.9 23.2 23.7 0.87", "O 126 (In2Ga) 2.65 3.91 3.85 3.51 4.05 0.69", "O 149 (InGa2) 2.66 5.95 5.72 5.42 5.89 0.29", "O 125 (In3Ga) 2.76 2.02 -1.77 -1.68 -1.83 0.67", "O 82 (InGa2) 2.91 5.83 6.03 5.66 6.24 0.20", "O 150 (In3Ga) 3.17 2.32 1.88 1.73 2.00 0.86", "O 174 (In3Ga) 3.21 -3.11 -2.90 -2.76 -2.98 0.37", "O 166 (In3Ga) 3.23 -3.90 -2.60 -2.46 -2.69 0.75", "Ga 39 (5 O) 3.37 -19.8 -17.9 -18.0 -18.6 0.78", "In 33 (5 O) 3.39 374 347 345 363 0.63", "In 3 (6 O) 3.44 286 235 233 248 0.90", "O 101 (In3Ga) 3.61 3.53 -4.00 -3.89 -4.12 0.41", "O 87 (In2Ga2) 3.66 -2.44 -2.33 -2.27 -2.37 0.47", "O 175 (In3Ga) 3.77 -3.62 -3.49 -3.22 -3.69 0.46", "Ga 37 (5 O) 3.78 -15.0 -15.8 -15.9 -16.4 0.54", "Ga 65 (5 O) 3.89 24.0 23.2 23.2 23.7 0.22"]}, "run_times": ["r²SCAN ground state, with core levels and field gradients, in VASP, 2 runs (180 atoms): 702 to 1,386 s each on 16 vCPUs (AMD EPYC, Intel Xeon).", "LAK ground state, with core levels and field gradients, in VASP (180 atoms): 1,327 s on 16 vCPUs (AMD EPYC).", "HSE06 ground state, with core levels and field gradients, in VASP (180 atoms): 2,979 s on 16 vCPUs (AMD EPYC)."]}